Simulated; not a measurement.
{"formula": "YBr3", "space_group": "R-3", "property": "infrared spectrum", "method": {"name": "r²SCAN+rVV10, from the harmonic vibrations at Γ and the Born charges, with the response to a field in r²SCAN", "program": "dft", "known_error": "In our tests of r²SCAN on 200 measured infrared and Raman lines of 41 crystals, half of the frequencies were within 1.6% and nine in ten within 7%, soft ones worst, but no intensity was compared with a measurement."}, "notes": ["By symmetry, the optical modes are 4Ag + 4Eg, seen in Raman spectra alone; and 3Au + 3Eu, seen in infrared spectra alone.", "Only a few kinds of bond are examined in naming a mode's motion, so it may also stretch others.", "The lines are at their harmonic, transverse frequencies. Stability away from Γ wasn't calculated. Intensities are areas, averaged over directions and for a mole of the formula as it's written. A relative one has the largest as 100, and is null where symmetry forbids the line. Brackets give the direction of the field that is absorbed. Only the main shares of the kinetic energy are given.", "The remaining notes are on the crystal's structure and ground state.", "The gap of a halide in r²SCAN+rVV10 is typically 25 to 35% too narrow, by our tests."], "structure": {"cell": {"a": 7.064, "c": 18.998}, "sites": [["Y", "6c", 0, 0, 0.1663], ["Br", "18f", 0.0009, 0.3501, 0.4163]], "relaxed_in": "r²SCAN+rVV10", "starting_structure": "a calculated one from the Materials Cloud three-dimensional crystals database, as copied in the data set Massive Atomic Diversity"}, "values": {"infrared_active_lines": 6, "strongest_line_cm-1": 177, "its_intensity_km_per_mol": 389, "total_intensity_km_per_mol": 553, "highest_polar_longitudinal_frequency_cm-1": 246, "lines": [{"frequency_cm-1": 46, "symmetry": "Eg", "relative_intensity": null, "raman_active": true, "kinetic_energy": "Br 100%"}, {"frequency_cm-1": 52, "symmetry": "Au (∥ c)", "relative_intensity": 0, "raman_active": false, "kinetic_energy": "Br 94%"}, {"frequency_cm-1": 56, "symmetry": "Ag", "relative_intensity": null, "raman_active": true, "kinetic_energy": "Y 51%, Br 49%"}, {"frequency_cm-1": 65, "symmetry": "Ag", "relative_intensity": null, "raman_active": true, "kinetic_energy": "Br 98%"}, {"frequency_cm-1": 75, "symmetry": "Eu (⊥ c)", "relative_intensity": 5, "raman_active": false, "kinetic_energy": "Br 87%"}, {"frequency_cm-1": 102, "symmetry": "Eg", "relative_intensity": null, "raman_active": true, "kinetic_energy": "Br 69%, Y 31%"}, {"frequency_cm-1": 129, "symmetry": "Eg", "relative_intensity": null, "raman_active": true, "kinetic_energy": "Br 98%"}, {"frequency_cm-1": 133, "symmetry": "Eu (⊥ c)", "relative_intensity": 12, "raman_active": false, "kinetic_energy": "Br 97%"}, {"frequency_cm-1": 160, "symmetry": "Ag", "relative_intensity": null, "raman_active": true, "kinetic_energy": "Br 99%"}, {"frequency_cm-1": 161, "symmetry": "Au (∥ c)", "relative_intensity": 0, "raman_active": false, "kinetic_energy": "Br 100%"}, {"frequency_cm-1": 165, "symmetry": "Ag", "relative_intensity": null, "raman_active": true, "kinetic_energy": "Br 54%, Y 46%", "motion": "stretches Y–Br"}, {"frequency_cm-1": 177, "symmetry": "Eu (⊥ c)", "relative_intensity": 100, "raman_active": false, "kinetic_energy": "Y 58%, Br 42%", "motion": "stretches Y–Br"}, {"frequency_cm-1": 208, "symmetry": "Eg", "relative_intensity": null, "raman_active": true, "kinetic_energy": "Y 67%, Br 33%", "motion": "stretches Y–Br"}, {"frequency_cm-1": 222, "symmetry": "Au (∥ c)", "relative_intensity": 25, "raman_active": false, "kinetic_energy": "Y 67%, Br 33%", "motion": "stretches Y–Br"}]}, "ground_state": {"method": "r²SCAN+rVV10", "program": "dft", "energy_above_hull_meV_per_atom": 0, "magnetic_order": "none"}, "notes_on_the_results": {"notes": ["The Born charges, as means over directions and each element's atoms, are 3.35 for Y and −1.12 for Br. A line's dipole needn't follow from the mean Born charges, since their principal values run from 2.49 to 3.78 for Y and from −1.83 to −0.46 for Br."]}, "run_times": {"this_property": ["r²SCAN+rVV10 finite-difference Γ-point phonons with their ground state (8 atoms, 50 k-points): 19 s on 16 vCPUs (AMD EPYC).", "r²SCAN DFPT permittivity and Born charges with their ground state (8 atoms, 50 k-points, further k-points of its own for the field's response): 9 s on 16 vCPUs (AMD EPYC).", "Together these used 7.5 vCPU-minutes."]}}